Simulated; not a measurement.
{"material": "amorphous SiO₂/largely crystalline HfO₂ with an oxide layer of 75% V and 25% Ti", "family": "dipole layers between amorphous silica and largely crystalline hafnia", "design": {"dopant": "V", "codopant": "Ti", "share": 25}, "added_cations_1e14_per_cm2": {"Ti": 1.81, "V": 5.44}, "method": "Learned potentials made this structure. NEP89 quenched the two films, and PET-MAD relaxed them, and then, with every mass set to 25 u, melted the middle of the stack at 5000 K, held it at 3200 K for 4.5 ps, cooled it to 1400 K in 9 ps and then to 100 K, and relaxed it. r²SCAN at 500 eV (PAW, Γ point, dipole correction) then relaxed it for up to 12 steps, towards 0.12 eV/Å. Atoms tagged 0 stayed where the potentials put them, and those tagged 2 moved as one body. The undoped stacks' and crystalline oxides' values were calculated beforehand in the DFT code, with the same PAW files. A threshold shift is the vacuum step of a blank, which is the same stack with a layer of HfO₂, less this stack's.", "check_against_measurements": "This method missed its check: for six elements, differences between mean shifts were 0.32 V off, where 0.25 was allowed and predicting no change gives 0.44. That supports a large change's direction, and not its size. The other quantities are unchecked. Measured with Ti alone, in other stacks: about +0.25 V for 1 nm of its oxide (Maeng et al., Applied Physics Letters 96, 082905, 2010). No measured shift was compared for V.", "limits": "There is no silicon channel, gate metal or fixed charge, and the layer was put at the interface by hand. The potentials have no explicit long-range electrostatics. PET-MAD's energies favour large dipoles more than r²SCAN's do, so it probably exaggerates differences between layers. The slab's free faces can set its gap. The melt's height is fixed by an assumed volume for each oxide, which the added thickness mostly repeats.", "note": "This is one small glass. Its step scatters from glass to glass by 0.6 to 1.2 V, depending on the layer, so only the mean of many is a prediction. A state's shares are as the DFT code divides it among the atoms, and another division would give other shares.", "zero_of_the_shifts": "The blank only adds HfO₂ to HfO₂, which should shift nothing, yet its vacuum step lies 0.26 ± 0.05 V from that of the stack with no layer, for an unknown cause. So the zero of these shifts is unsure by about that much, and those from the blank were mostly more negative than the measured ones. This layer's mean shift is negative from the blank and positive from the stack with no layer, so the calculation doesn't show which way it moves a threshold.", "threshold_shift_of_all_cells_V": {"mean": -0.222, "standard_error": 0.061, "cells": 125, "mean_from_the_stack_with_no_layer": 0.061}, "left_out_of_the_mean_because": "the gap was under 0.2 eV", "r2SCAN": {"vacuum_step_hafnia_less_silica_eV": -3.015, "slab_gap_eV": 0.123, "highest_filled_state_shares": {"Si": 0.06, "O": 0.94, "Hf": 0.0, "V": 0.0, "Ti": 0.0}, "lowest_empty_state_shares": {"Si": 0.0, "O": 0.23, "Hf": 0.03, "V": 0.74, "Ti": 0.0}, "threshold_shift_V": 1.536, "largest_force_left_eV_per_angstrom": 0.076, "dopants": {"Ti": {"effective_coordination_number": 4.13, "oxygen_bond_angstrom": 1.849, "share_of_its_oxygens_on_Si": 0.0, "share_of_its_oxygens_on_Hf": 0.62}, "V": {"effective_coordination_number": 3.93, "oxygen_bond_angstrom": 1.73, "share_of_its_oxygens_on_Si": 0.2, "share_of_its_oxygens_on_Hf": 0.56}}, "Si_O_Si_bridges": 45, "oxygens_on_one_Si": 6, "O_O_bonds": 0}, "structure_from_the_learned_potentials": {"cell_angstrom": [10.5, 10.5, 30.0], "elements": "Si O Si O O O O O O Si O O Si O O O Si O O O Si O O O Si O O O O O Si O Si Si Si Si Si Si O O O O O Si Si O O O Si O O Si O Si Si O O Si O Si O O O O Si O O O O O Si O O Hf O O O O O O O O Hf Hf O Hf O O Hf O O O O O O O O O Hf Hf Hf Hf Hf Hf Hf O Hf O O O O O Hf Hf Hf Hf O O O Hf O O O Hf O O O Hf O O O O O Hf Hf O O O O Hf O Hf O O V Ti O O O V V Ti V O O O O O O O O O O O V V O O O O O", "tags": "001010011000010001111111000001010000111000110110110101100110010001101110211221221112112121212112221212111221111211212211222211222212122112121221111111111111111111111111111", "positions_angstrom": [[4.132, 8.754, 6.024], [2.688, 8.373, 5.322], [1.036, 10.092, 11.519], [7.721, 10.191, 6.385], [8.009, 7.294, 10.012], [3.812, 10.216, 6.631], [1.936, 1.716, 6.142], [4.465, 0.285, 10.415], [5.695, 6.84, 11.188], [5.612, 3.394, 6.735], [0.353, 2.418, 8.232], [10.269, 0.332, 6.738], [8.254, 7.881, 8.559], [9.341, 2.707, 10.431], [8.756, 3.938, 7.994], [3.432, 5.638, 8.442], [9.342, 2.672, 8.825], [3.516, 1.997, 12.188], [0.99, 8.469, 11.637], [5.829, 2.459, 10.808], [4.383, 5.96, 11.416], [4.497, 4.602, 10.564], [8.382, 1.564, 12.608], [1.097, 6.488, 9.845], [0.407, 1.832, 6.693], [3.043, 1.366, 8.411], [9.001, 9.326, 8.542], [4.945, 4.82, 6.312], [0.233, 7.231, 5.643], [1.808, 0.149, 10.244], [9.237, 6.753, 6.082], [3.138, 6.874, 10.805], [8.638, 3.799, 6.367], [2.546, 6.866, 9.067], [3.883, 5.871, 6.887], [1.753, 7.31, 6.169], [1.477, 6.989, 11.331], [7.358, 0.453, 13.239], [3.315, 8.801, 9.225], [9.83, 2.774, 5.866], [2.514, 5.866, 5.992], [5.71, 3.415, 8.34], [0.579, 2.389, 12.332], [2.091, 2.175, 13.005], [7.04, 8.724, 6.166], [2.147, 1.661, 14.591], [1.733, 0.2, 12.856], [8.46, 1.379, 8.347], [5.78, 3.798, 9.933], [10.043, 0.182, 11.322], [4.424, 7.41, 6.912], [7.204, 6.274, 10.957], [5.634, 8.903, 5.361], [2.474, 5.325, 13.553], [9.722, 1.735, 11.699], [9.16, 6.843, 7.705], [8.917, 5.226, 5.654], [3.199, 10.406, 9.453], [7.05, 4.794, 10.29], [3.354, 1.25, 6.843], [6.888, 8.104, 7.687], [5.963, 7.714, 13.923], [7.098, 3.296, 6.07], [4.581, 2.198, 6.331], [8.854, 0.055, 7.497], [2.829, 6.504, 19.247], [5.856, 0.677, 12.656], [1.863, 7.658, 7.789], [6.442, 8.616, 17.272], [3.939, 5.737, 12.942], [4.873, 1.358, 11.544], [8.114, 7.74, 5.419], [9.145, 1.494, 24.624], [6.91, 1.506, 19.383], [7.965, 5.215, 20.897], [6.336, 1.492, 24.674], [9.146, 4.996, 24.622], [0.037, 8.526, 20.648], [1.406, 3.243, 22.862], [3.901, 8.493, 24.625], [3.952, 8.276, 16.133], [2.802, 1.421, 21.124], [4.29, 6.837, 20.595], [10.44, 10.241, 24.251], [5.414, 1.509, 20.826], [4.046, 10.332, 20.462], [3.896, 1.499, 24.62], [5.151, 3.267, 16.12], [7.773, 1.494, 23.151], [1.403, 3.853, 18.743], [3.937, 6.742, 22.665], [8.269, 7.27, 15.148], [9.151, 8.495, 24.625], [1.497, 7.83, 17.115], [2.748, 8.547, 20.957], [3.893, 4.996, 24.626], [6.335, 4.992, 24.675], [3.93, 3.25, 22.665], [4.056, 2.984, 20.509], [5.19, 6.743, 24.251], [8.762, 0.704, 16.258], [2.524, 4.994, 23.149], [9.384, 3.284, 20.638], [6.602, 4.906, 19.325], [9.376, 6.834, 20.502], [6.656, 3.244, 22.862], [10.442, 6.743, 24.246], [3.406, 1.691, 18.869], [4.465, 0.67, 16.576], [0.09, 1.818, 20.093], [8.196, 10.323, 19.202], [9.182, 3.242, 22.668], [1.583, 8.34, 19.192], [1.215, 1.58, 18.182], [7.772, 4.994, 23.151], [6.802, 8.636, 19.463], [9.185, 10.242, 22.667], [1.086, 4.994, 24.672], [0.415, 6.588, 19.107], [9.727, 10.419, 20.497], [1.085, 1.492, 24.678], [6.342, 8.495, 24.676], [6.659, 10.242, 22.859], [5.185, 3.244, 24.249], [10.185, 0.456, 14.778], [5.817, 6.805, 19.24], [6.661, 6.745, 22.864], [5.193, 10.242, 24.249], [1.409, 10.244, 22.863], [3.935, 10.24, 22.668], [8.012, 8.375, 21.045], [9.185, 6.745, 22.665], [1.62, 0.224, 16.571], [2.528, 8.494, 23.151], [2.522, 1.494, 23.152], [7.965, 3.297, 19.276], [2.6, 4.706, 20.984], [1.412, 6.745, 22.857], [0.035, 4.976, 20.798], [10.436, 3.242, 24.251], [10.046, 1.87, 17.265], [7.777, 8.494, 23.152], [1.092, 8.492, 24.674], [0.811, 10.241, 19.055], [7.501, 7.729, 13.601], [4.694, 9.523, 17.288], [2.638, 2.73, 16.801], [3.43, 9.304, 18.631], [8.191, 1.512, 21.061], [6.884, 3.417, 16.496], [1.497, 5.2, 19.684], [8.082, 7.854, 16.864], [2.375, 7.692, 15.714], [7.793, 3.448, 15.206], [7.385, 0.598, 14.844], [5.635, 10.351, 18.946], [7.047, 4.946, 17.32], [5.376, 3.172, 18.772], [7.24, 1.791, 17.296], [8.34, 7.255, 18.689], [9.043, 9.31, 16.792], [2.289, 3.774, 13.5], [7.843, 9.368, 12.996], [7.912, 6.436, 12.412], [4.139, 2.287, 17.212], [1.336, 0.165, 14.895], [5.082, 4.868, 20.685], [1.724, 8.814, 14.64], [2.361, 6.056, 15.019], [5.279, 8.658, 20.831], [1.336, 6.052, 12.607]]}, "structure_after_r2SCAN": {"cell_angstrom": [10.5, 10.5, 30.0], "elements": "Si O Si O O O O O O Si O O Si O O O Si O O O Si O O O Si O O O O O Si O Si Si Si Si Si Si O O O O O Si Si O O O Si O O Si O Si Si O O Si O Si O O O O Si O O O O O Si O O Hf O O O O O O O O Hf Hf O Hf O O Hf O O O O O O O O O Hf Hf Hf Hf Hf Hf Hf O Hf O O O O O Hf Hf Hf Hf O O O Hf O O O Hf O O O Hf O O O O O Hf Hf O O O O Hf O Hf O O V Ti O O O V V Ti V O O O O O O O O O O O V V O O O O O", "tags": "001010011000010001111111000001010000111000110110110101100110010001101110211221221112112121212112221212111221111211212211222211222212122112121221111111111111111111111111111", "positions_angstrom": [[4.132, 8.754, 6.024], [2.688, 8.373, 5.322], [1.059, 10.065, 11.532], [7.721, 10.191, 6.385], [7.996, 7.291, 10.017], [3.812, 10.216, 6.631], [1.936, 1.716, 6.142], [4.471, 0.282, 10.381], [5.698, 6.806, 11.213], [5.612, 3.394, 6.735], [0.353, 2.418, 8.232], [10.269, 0.332, 6.738], [8.254, 7.881, 8.559], [9.36, 2.673, 10.44], [8.756, 3.938, 7.994], [3.432, 5.638, 8.442], [9.342, 2.672, 8.825], [3.538, 1.978, 12.186], [1.038, 8.448, 11.701], [5.849, 2.448, 10.81], [4.387, 5.92, 11.42], [4.502, 4.577, 10.554], [8.382, 1.524, 12.618], [1.1, 6.497, 9.863], [0.407, 1.832, 6.693], [3.043, 1.366, 8.411], [9.001, 9.326, 8.542], [4.945, 4.82, 6.312], [0.233, 7.231, 5.643], [1.817, 0.144, 10.263], [9.237, 6.753, 6.082], [3.149, 6.843, 10.832], [8.638, 3.799, 6.367], [2.546, 6.866, 9.067], [3.883, 5.871, 6.887], [1.753, 7.31, 6.169], [1.505, 6.971, 11.345], [7.346, 0.396, 13.199], [3.296, 8.778, 9.264], [9.83, 2.774, 5.866], [2.514, 5.866, 5.992], [5.71, 3.415, 8.34], [0.574, 2.337, 12.383], [2.112, 2.106, 13.006], [7.04, 8.724, 6.166], [2.264, 1.588, 14.615], [1.772, 0.185, 12.87], [8.46, 1.379, 8.347], [5.791, 3.784, 9.926], [10.059, 0.143, 11.359], [4.424, 7.41, 6.912], [7.208, 6.261, 10.958], [5.634, 8.903, 5.361], [2.477, 5.26, 13.543], [9.727, 1.7, 11.705], [9.16, 6.843, 7.705], [8.917, 5.226, 5.654], [3.192, 10.391, 9.441], [7.062, 4.776, 10.306], [3.354, 1.25, 6.843], [6.888, 8.104, 7.687], [5.986, 7.7, 13.921], [7.098, 3.296, 6.07], [4.581, 2.198, 6.331], [8.854, 0.055, 7.497], [2.863, 6.285, 19.312], [5.854, 0.623, 12.616], [1.863, 7.658, 7.789], [6.465, 8.451, 17.38], [3.946, 5.66, 12.947], [4.883, 1.339, 11.512], [8.114, 7.74, 5.419], [9.183, 1.26, 24.722], [6.945, 1.229, 19.52], [8.003, 4.984, 20.977], [6.374, 1.258, 24.772], [9.184, 4.762, 24.72], [0.061, 8.311, 20.732], [1.444, 3.009, 22.961], [3.939, 8.258, 24.723], [3.965, 8.12, 16.206], [2.821, 1.186, 21.218], [4.305, 6.606, 20.686], [10.478, 10.007, 24.349], [5.433, 1.314, 20.926], [4.063, 10.095, 20.545], [3.934, 1.265, 24.718], [5.287, 2.998, 16.173], [7.811, 1.259, 23.249], [1.494, 3.639, 18.851], [3.975, 6.508, 22.764], [8.294, 7.342, 15.206], [9.19, 8.26, 24.723], [1.487, 7.706, 17.164], [2.769, 8.311, 21.046], [3.931, 4.762, 24.724], [6.373, 4.758, 24.774], [3.969, 3.016, 22.763], [4.052, 2.748, 20.585], [5.228, 6.509, 24.349], [8.808, 0.833, 16.12], [2.563, 4.76, 23.247], [9.402, 3.068, 20.73], [6.606, 4.667, 19.438], [9.4, 6.628, 20.562], [6.694, 3.009, 22.96], [10.481, 6.509, 24.345], [3.436, 1.447, 18.955], [4.488, 0.472, 16.685], [0.123, 1.617, 20.19], [8.208, 10.065, 19.404], [9.22, 3.008, 22.766], [1.601, 8.132, 19.248], [1.247, 1.378, 18.241], [7.811, 4.759, 23.249], [6.828, 8.397, 19.56], [9.223, 10.008, 22.765], [1.124, 4.76, 24.77], [0.451, 6.368, 19.176], [9.791, 10.216, 20.597], [1.124, 1.258, 24.776], [6.38, 8.26, 24.775], [6.697, 10.008, 22.957], [5.223, 3.009, 24.347], [10.284, 0.454, 14.755], [5.857, 6.56, 19.345], [6.699, 6.51, 22.962], [5.231, 10.007, 24.347], [1.447, 10.01, 22.961], [3.974, 10.006, 22.766], [8.006, 8.075, 21.158], [9.224, 6.51, 22.763], [1.668, 0.127, 16.61], [2.566, 8.26, 23.249], [2.56, 1.26, 23.25], [7.958, 3.046, 19.386], [2.634, 4.532, 21.094], [1.45, 6.511, 22.955], [0.067, 4.753, 20.867], [10.474, 3.008, 24.349], [10.104, 1.79, 17.371], [7.816, 8.259, 23.25], [1.131, 8.258, 24.772], [0.825, 10.032, 19.122], [7.526, 7.718, 13.609], [4.726, 9.324, 17.376], [2.739, 2.608, 16.899], [3.452, 9.078, 18.722], [8.243, 1.3, 21.178], [6.965, 3.136, 16.688], [1.535, 4.997, 19.77], [8.184, 7.921, 16.912], [2.378, 7.599, 15.751], [8.104, 2.986, 15.541], [7.364, 0.479, 14.81], [5.652, 10.124, 19.073], [7.092, 4.676, 17.444], [5.356, 2.964, 18.832], [7.238, 1.514, 17.457], [8.428, 7.17, 18.734], [8.987, 9.464, 16.849], [2.27, 3.709, 13.538], [7.858, 9.321, 12.943], [7.914, 6.424, 12.429], [4.21, 2.098, 17.31], [1.424, 0.118, 14.916], [5.1, 4.624, 20.784], [1.788, 8.758, 14.678], [2.366, 5.992, 15.025], [5.292, 8.417, 20.928], [1.354, 6.007, 12.609]]}, "run_times": ["melt and quench of 2 cells with the learned potential PET-MAD, 64 runs (171 atoms): 2,806 to 5,474 s each on 4 vCPUs (AMD EPYC, Intel Xeon).", "r²SCAN relaxation, 127 runs (171 atoms): 115 to 875 s each on 16 vCPUs (AMD EPYC, Intel Xeon).", "HSE06 single point, 4 runs (171 atoms): 516 to 1,240 s each on 16 vCPUs (AMD EPYC, Intel Xeon)."]}